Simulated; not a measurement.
{"formula": "Nd2(C3H2O6)3·6H2O", "space_group": "R32", "property": "lattice thermal conductivity", "of": {"temperature_K": 600}, "method": {"name": "the phonons' Boltzmann equation with three-phonon, four-phonon and isotope scattering, and wave-like tunnelling between branches, on forces from r²SCAN+rVV10", "program": "Our DFT code, phono3py 4.13 and FourPhonon 1.3, with our own scripts for the force constants", "known_error": "In our tests near 300 K, some in PBEsol, crystals that were too anharmonic for this method or had imaginary modes came out at 0.3 to 4 times the measured value."}, "notes": ["An element's sites are numbered in the order in which the structure lists them.", "Wavevectors q are in the reciprocal axes of the conventional cell.", "Our tests of these vibrations against measurement had no crystal with a partly filled 4f shell in the core.", "The remaining notes are on the crystal's structure and ground state.", "Nd is calculated as trivalent, with its 4f electrons held in the core, so their moment and levels are left out. Its PAW file is pslibrary's, regenerated with an added f projector that was set by agreement with VASP.", "The gap in r²SCAN+rVV10 is usually too narrow, but the 4f levels that are left out, above all Pr's and Tb's, can really lie inside a wide gap, and make the real one narrower still."], "caution": "Some of these results are doubtful; see the notes after them.", "structure": {"cell": {"a": 9.672, "c": 20.684}, "sites": [["Nd", "6c", 0, 0, 0.2307], ["H", "18f", 0.0261, 0.8333, 0.6457], ["H", "18f", 0.089, 0.8424, 0.873], ["H", "18f", 0.0706, 0.5682, 0.7875], ["C", "9d", 0.4637, 0, 0], ["C", "18f", 0.0215, 0.3095, 0.3929], ["O", "18f", 0.0112, 0.8289, 0.1477], ["O", "18f", 0.0362, 0.2727, 0.7608], ["O", "18f", 0.0578, 0.4912, 0.2661], ["O", "18f", 0.0561, 0.8566, 0.3191]], "relaxed_in": "r²SCAN+rVV10", "starting_structure": "a measured one from the Crystallography Open Database"}, "values": {"conductivity_W_per_m_K": null}, "ground_state": {"method": "r²SCAN+rVV10", "program": "our DFT code", "energy_above_hull_meV_per_atom": 69, "magnetic_order_without_4f_moments": "none"}, "notes_on_the_results": {"notes": ["The conductivity isn't settled, since at 600 K the calculated widths of its phonons are on average 67.1% of their frequencies, counting none as over 100%, and we trust this perturbation theory only up to 8%. Without four-phonon scattering, whose calculated rates are unsure once they are so high, the mean width would be 9.0%. The fitted force constants give no imaginary phonon.", "Much of the heat would pass by tunnelling between modes, which this method overestimates in a crystal of weakly bound layers, chains or molecules. The solution itself came to 1.56 W/(m K), as a mean over directions. That and the figures below may be far off, and count as no values. In our tests, crystals that were too anharmonic mostly came out at 0.4 to 0.9 times their measured conductivities, but CuI at 4 times. The force constants were fitted to the forces in 48 randomly displaced supercells, with Born charges found by perturbation theory in our DFT code with r²SCAN.", "By direction, the solution came to 1.74 W/(m K) in the plane of a and b, and 1.20 along c. The lowest isn't settled, since much of it is tunnelling between modes, which this method overestimates across weakly bound layers or chains.", "The heat capacity is 2.74 MJ/(m³ K). In displacements as large as classical thermal motion's, the cubic forces are 20% of the harmonic ones. The strongest bonds set that figure, which says little of a loosely held atom. Over all the modes, most of which carry little heat, the phonons' widths are on average 67.1% of their frequencies, and would be 9.0% without four-phonon scattering. Four-phonon collisions make 72% of the scattering of those that carry the heat.", "Half of the heat is carried by phonons below 43 cm⁻¹, and nine tenths below 888, in a spectrum that reaches 3605 and whose widest gap runs from 1696 to 2927. Half is carried by free paths of over 0.22 nm, in modes that hold 0.53% of the heat capacity. Half is carried by phonons that are faster than 2.3 km/s, and half by those that live longer than 0.15 ps. These medians follow whichever modes still carry the heat, so more scattering can raise them.", "By frequency, in steps of 200 cm⁻¹ from zero, the shares of the heat are 70, 18, 2, 0, 1 and 7%, with 3% above 1200. By branch, counted from the lowest at each wavevector, the first 6 carry 11, 43, 1, 1, 1 and 1%, and the other 153 together 43%.", "These are the 8 modes with the largest shares of the heat on this mesh of 225 wavevectors, each with its number of equivalent wavevectors, its frequency, speed and lifetime, and their joint share: branch 2 at q = (0, 0, 1/3), ×2, 18 cm⁻¹, 3.2 km/s, 4.1 ps, 18.2%; branch 2 at q = (0, 1/5, 1/3), ×6, 21 cm⁻¹, 2.3 km/s, 1.0 ps, 8.7%; branch 2 at q = (0, 1/5, 1), ×6, 43 cm⁻¹, 2.8 km/s, 0.42 ps, 3.7%; branch 2 at q = (0, 0, 2/3), ×2, 34 cm⁻¹, 2.9 km/s, 0.86 ps, 3.0%; branch 1 at q = (0, 0, 1/3), ×2, 18 cm⁻¹, 3.3 km/s, 0.56 ps, 2.7%; branch 2 at q = (1/5, 0, 1/3), ×6, 31 cm⁻¹, 3.1 km/s, 0.15 ps, 2.4%; branch 1 at q = (1/5, 1/5, 1/3), ×12, 32 cm⁻¹, 2.3 km/s, 0.14 ps, 1.9%; branch 1 at q = (0, 1/5, 2/3), ×6, 28 cm⁻¹, 2.5 km/s, 0.23 ps, 1.8%. The modes nearest Γ also stand for the longer waves that the mesh misses, so their shares, and those of the lowest frequencies, depend on the mesh. The four-phonon rates are sampled at random, so the lifetime and share of a mode that is scattered mostly that way can be far off.", "It would be 13% higher without four-phonon scattering, the same with one isotope of each element, and the same by relaxation times, which treat every collision as resisting the flow. Tunnelling between modes gives 99% of it, or 1.5 W/(m K), which is left out of the shares of the heat above. In grains of 100 nm, whose walls scatter every phonon, it is 1.56 W/(m K), or 100% as much. That includes 1.5 W/(m K) of tunnelling, which was calculated again with the walls' scattering added to the modes' widths. Of the heat in those grains, tunnelling aside, half is carried below 43 cm⁻¹ and nine tenths below 907, and the lowest three branches carry 54%. Tunnelling isn't calculated again for the mean values without four-phonon scattering and with one isotope of each element, but is held at 1.5 W/(m K).", "By the fitted force constants, the lowest optical mode at Γ is 51 cm⁻¹, with 91% of its kinetic energy on O (50% on O1 and 35% on O3); and the lowest mode of the waves that double the cell, at q = (0, 1/2, 1), is 36 cm⁻¹, moving the atoms mostly perpendicular to c, with 62% of its kinetic energy on O (37% on O1) and 29% on Nd. Under 40 cm⁻¹ the fit can be off by tens of cm⁻¹, and can hide a weak instability. A mode can be low because its atoms are heavy, so these shares needn't show which atom is held most loosely.", "At 600 K its phonons are strongly damped. Heat then also shifts their frequencies, which is left out, and can change the value by a third or more. The widths and the four-phonon share may be too high, and the conductivity too low, since the crystal has stiff bonds, with phonons up to 3605 cm⁻¹, and where such bonds swing, as in a molecular ion, this method can overstate four-phonon scattering. The 4f levels of Nd, which scatter phonons and hold heat in a real crystal, are left out. Hydrogen's zero-point motion is large, and its effect on the force constants is left out. In our test, r²SCAN gave LiH 1.5 times its measured conductivity, and NaH 3 times a pressed pellet's.", "A separate calculation of its harmonic spectrum, by frozen waves, found no imaginary mode at its own wavevectors."]}, "run_times": {"this_property": ["Drawing of randomly displaced supercells: 12 s on 4 vCPUs (AMD EPYC).", "Our DFT code, r²SCAN+rVV10 single point, 52 runs: from 9 s (159 atoms, 2 k-points) to 91 s (265 atoms, 4 k-points) on 16 vCPUs, summing to 24 min.", "Our DFT code, r²SCAN DFPT permittivity and Born charges with their ground state (53 atoms, 3×3×3 k-mesh): 3.5 min on 16 vCPUs (AMD EPYC).", "phono3py and FourPhonon, phonon Boltzmann transport with three-phonon scattering and randomly sampled four-phonon processes, after a fit of force constants to given forces (53 atoms, 225 three-phonon q-points): 28 min on 16 vCPUs (AMD EPYC).", "Together these used 15 vCPU-hours."]}}